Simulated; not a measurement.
{"formula": "Ba5PbS6", "space_group": "C2/m", "property": "band gap", "method": {"name": "HSE06, without phonons or spin–orbit coupling, but for the values that name the coupling", "program": "dft", "known_error": "In our tests on 150 semiconductors to which it gave 1 to 4 eV, HSE06 missed the measured gap by 0.3 eV on average, and was up to about 1 eV too narrow in ionic ones."}, "notes": ["The change that spin–orbit coupling makes to the gap is from HSE06 made self-consistent with it.", "Coordinates of k are in the reciprocal axes of the conventional cell."], "structure": {"cell": {"a": 7.741, "b": 13.405, "c": 7.735, "beta": 109.48}, "sites": [["Ba", "2a", 0, 0, 0], ["Ba", "4g", 0, 0.3342, 0], ["Ba", "4h", 0, 0.1668, 0.5], ["Pb", "2d", 0, 0.5, 0.5], ["S", "4i", 0.2558, 0, 0.7458], ["S", "8j", 0.2452, 0.3369, 0.7463]], "relaxed_in": "r²SCAN+rVV10", "starting_structure": "a calculated one from the Alexandria database"}, "values": {"band_gap_eV": 3.06, "gap_type": "indirect", "valence_top_at": "zone-boundary point k = (0, 0, 0.5)", "conduction_bottom_at": "zone-boundary point k = (0.5, 0.5, −0.5)", "least_direct_gap_eV": 3.27, "least_direct_gap_at": "zone-boundary point k = (0.5, 0.5, −0.5)", "band_gap_with_spin_orbit_eV": 3.04, "least_direct_gap_with_spin_orbit_eV": 3.25}, "ground_state": {"method": "r²SCAN+rVV10", "program": "dft", "energy_above_hull_meV_per_atom": 8, "band_gap_eV": 2.56, "band_gap_with_spin_orbit_eV": 2.54, "magnetic_order": "none"}, "run_times": {"this_property": ["HSE06 single point with band energies, 2 runs (12 atoms): 9 s (12 k-points, bands at 2 k-points) and 10 s (3×3×3 k-mesh, bands at 6 k-points) on 16 vCPUs (AMD EPYC).", "HSE06+SOC single point with band energies (12 atoms, 12 k-points, bands at 2 k-points): 42 s on 16 vCPUs (AMD EPYC).", "Together these used 16 vCPU-minutes."]}}